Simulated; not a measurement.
{"formula": "Mg2SnSe4", "space_group": "Pnma", "property": "band gap under pressure", "method": {"name": "r²SCAN+rVV10, from cells of slightly less and more volume with the shape and atoms relaxed, at 0 K", "program": "dft", "known_error": "In our tests of r²SCAN on nine mostly stiff crystals without moments, the gap's dE/d ln V was on average 1.0 eV from the measured one and its dE/dP 7 meV per GPa, though a soft crystal's error per GPa can be many times that."}, "notes": ["The slopes leave out spin–orbit coupling, which can change them.", "The remaining notes are on the crystal's structure and ground state.", "The gap in r²SCAN+rVV10 is typically 20 to 30% too narrow, by our tests.", "With spin–orbit coupling a gap in r²SCAN+rVV10 is usually too narrow, so it needn't be nearer the real one than the gap without."], "caution": "Some of these results are doubtful; see the notes after them.", "structure": {"cell": {"a": 13.61, "b": 7.88, "c": 6.517}, "sites": [["Mg", "4a", 0, 0, 0], ["Mg", "4c", 0.2314, 0.25, 0.5006], ["Sn", "4c", 0.4116, 0.25, 0.92], ["Se", "4c", 0.0782, 0.25, 0.7562], ["Se", "4c", 0.4076, 0.25, 0.3032], ["Se", "8d", 0.1694, 0.5018, 0.239]], "relaxed_in": "r²SCAN+rVV10", "starting_structure": "a calculated one from the Materials Project"}, "values": {"gap_slope_with_pressure_meV_per_GPa": null, "gap_slope_with_log_volume_eV": null, "least_direct_gap_slope_with_log_volume_eV": null, "hydrostatic_bulk_modulus_GPa": 47.5}, "ground_state": {"method": "r²SCAN+rVV10", "program": "dft", "energy_above_hull_meV_per_atom": 11, "band_gap_eV": 1.86, "band_gap_with_spin_orbit_eV": 1.74, "magnetic_order": "none"}, "notes_on_the_results": {"notes": ["With 2% less and more volume (steps of 0.02 in ln V), and the shape and atoms relaxed, the pressure changes by +0.99 and −0.91 GPa, which is a bulk modulus of 47.5 GPa. Each 1% of volume changes a by 0.38%, b by 0.39% and c by 0.23%.", "The r²SCAN+rVV10 gap changes by −22 meV when squeezed and by +8 meV when stretched. Those make no single slope. The squeezed side alone gives a dE/d ln V of 1.10 eV and the stretched side 0.39, and neither counts as a result.", "The least direct gap changes by +25 meV when squeezed and by −41 meV when stretched. Those make no single slope. The squeezed side alone gives a dE/d ln V of −1.24 eV and the stretched side −2.06, and neither counts as a result.", "The remaining notes are on the crystal's structure and ground state.", "The ground state's band edges weren't searched for again with spin–orbit coupling, so its gap with that may be too wide."]}, "run_times": {"this_property": ["r²SCAN+rVV10 relaxation in a fixed cell, 6 runs (28 atoms, 60 k-points): from 35 s (3 steps) to 55 s (5 steps) on 16 vCPUs (AMD EPYC), summing to 4.4 min.", "r²SCAN+rVV10 single point with band energies, 3 runs (28 atoms, 18 k-points, bands at 35 k-points): 23 to 25 s each on 16 vCPUs (AMD EPYC), summing to 73 s.", "Together these used 90 vCPU-minutes."]}}